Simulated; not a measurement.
{"formula": "TmFeO3", "space_group": "Pnma", "property": "relaxed structure and ground state", "method": {"name": "revPBE+D3", "program": "our DFT code", "in_general": "The crystal is relaxed with density functional theory in our DFT code, a plane-wave PAW code, using revPBE+D3, with spin. That is revPBE, a GGA functional, with the D3(BJ) correction for dispersion forces. DFT starts from a learned potential's guess (PET-MAD or PET-OMat) where that lies near the starting structure, and from the starting structure too where the guess goes far. A few collinear magnetic orders are tried wherever a moment survives, and the relaxation keeps the starting symmetry unless such an order lowers it. All this is at 0 K, for perfectly ordered crystals, without zero-point energy, spin–orbit coupling or a Hubbard U.", "caveats": ["Holding 4f in the core can leave false steps in formation energy against La and Lu, which keep it in the valence. We haven't measured them in revPBE+D3. A frozen 4f shell overstates the lanthanides' contraction. In our r²SCAN tests against measured cells, insulators' volumes were typically 2% too large with Pr or Nd and 1 to 2% too small with Dy to Tm, against 0.5% too large with Y, La or Lu.", "Our PAW files hold the 4f electrons of Tm in the core, as those of a trivalent ion, so its 4f moments and levels are left out unless a method treats that shell by name."]}, "notes": ["Tm is calculated as trivalent, with its 4f electrons held in the core, so their moment and levels are left out. Its PAW file is pslibrary's, regenerated by Quantum ESPRESSO 7.5's atomic code with an added f projector that was set by agreement with VASP.", "Holding 4f in the core can leave false steps in formation energy against La and Lu, which keep it in the valence. We haven't measured them in revPBE+D3. A frozen 4f shell overstates the lanthanides' contraction. In our r²SCAN tests against measured cells, insulators' volumes were typically 2% too large with Pr or Nd and 1 to 2% too small with Dy to Tm, against 0.5% too large with Y, La or Lu."], "structure": {"cell": {"a": 5.596, "b": 7.56, "c": 5.193}, "sites": [["Tm", "4c", 0.0759, 0.25, 0.4771], ["Fe", "4a", 0, 0, 0], ["O", "4c", 0.4549, 0.25, 0.6225], ["O", "8d", 0.1916, 0.5618, 0.6886]], "relaxed_in": "revPBE+D3", "starting_structure": "a measured one from the Crystallography Open Database", "before_relaxation": {"space_group": "Pnma", "cell": {"a": 5.576, "b": 7.584, "c": 5.251}, "sites": [["Tm", "4c", 0.0691, 0.25, 0.481], ["Fe", "4a", 0, 0, 0], ["O", "4c", 0.4559, 0.25, 0.6148], ["O", "8d", 0.1943, 0.5587, 0.6907]]}}, "values": {"volume_Å3_per_atom": 10.98, "density_g_per_cm3": 8.25, "formation_energy_eV_per_atom": -2.441, "band_gap_eV": 0.61, "least_direct_gap_eV": 0.61, "magnetic_order_without_4f_moments": "antiferromagnetic", "net_spin_moment_without_4f_moments_μB_per_formula_unit": 0.0, "largest_atomic_spin_moment_without_4f_moments_μB": 3.53}, "measured": ["Measured at an unlisted temperature: a = 5.576 Å, b = 7.584 Å and c = 5.251 Å (Marezio et al., Acta Crystallographica B 26, 2008, 1970; COD 2107088). The relaxed volume is 1.1% smaller. In the measured cell, the relaxed fractional coordinates put every atom within 0.05 Å of its measured place."], "notes_on_the_results": {"notes": ["Relaxed TmFeO₃: space group Pnma, 20 atoms in the primitive cell, 10.98 Å³ per atom, 8.25 g/cm³", "Neighbours: Tm has 8 O at 2.19 to 2.68 Å [1 more O at 3.19 Å]. Fe has 6 O (2 at 2.00, 2 at 2.01 and 2 at 2.04 Å) [FeO₆ octahedron]. O1 has 2 Fe at 2.01 Å and 2 Tm at 2.19 and 2.25 Å. O2 has 2 Fe at 2.00 and 2.04 Å and 3 Tm (1 at 2.24, 1 at 2.44 and 1 at 2.68 Å). The shortest Tm–Fe distance is 3.04 Å, Tm–Tm 3.66 Å and Fe–Fe 3.78 Å.", "Formation energy: −2.441 eV per atom, from hcp Tm (space group P6_3/mmc), ferromagnetic bcc Fe (space group Im-3m) and O₂ molecules.", "Magnetism: antiferromagnetic, with no net moment. Spins are opposed in all of the Fe–Fe pairs at 3.78 Å and in all at 3.82 Å. The spins form alternating (110) layers, 2.2 Å apart. The pairs that O bridges at over 140° are Fe–O–Fe at 3.78 Å (140°) and 3.82 Å (142°), all opposed. The moments within atomic spheres, whose radii are about 0.4 of each atom's shortest bond and so grow with it, are Fe ±3.53 μB. Tm's 4f moment is left out, since its 4f electrons are held in the core.", "This is the lowest state found from 30 collinear starts. On one structure close to the final one, rougher runs with fewer k-points give the states these energies in meV per Fe, by the share of Fe–Fe pairs that are opposed: this order (all at 3.78 Å and all at 3.82 Å), −257; none at 3.78 Å and all at 3.82 Å, −165; half at 3.78 Å and half at 3.82 Å, −99; none at 3.78 Å and half at 3.82 Å, −73; parallel, 0. With each relaxed and with the full k-points, this state lies 196 meV per Fe below parallel spins. The list leaves out further states, from −60 up. In the list, the states at −165, −73 and 0 are metals.", "Band gap (revPBE+D3): 0.61 eV, direct, at the zone-boundary point k = (0, 0.5, 0.5). Here k is in the reciprocal axes of the conventional cell."]}, "run_times": {"this_calculation": ["Our DFT code, revPBE+D3 single point, 22 runs (20 atoms): from 12 s (96 k-points, light settings) to 47 s (128 k-points, spin-polarised, light settings) on 4 vCPUs, summing to 11 min.", "Our DFT code, revPBE+D3 single point, 19 runs (spin-polarised): from 9 s (40 atoms, 36 k-points, light settings) to 51 s (40 atoms, 48 k-points, light settings) on 16 vCPUs, summing to 7.5 min.", "Our DFT code, revPBE+D3 relaxation, 4 runs (20 atoms, spin-polarised): from 71 s (96 k-points, 10 steps) to 6.5 min (200 k-points, 14 steps) on 16 vCPUs, summing to 16 min.", "Our DFT code, revPBE+D3 single point with band energies, 2 runs (20 atoms, 180 k-points, spin-polarised): 19 s (bands at 40 k-points) and 56 s (bands at 182 k-points) on 16 vCPUs.", "s-dftd3, D3 dispersion energies at several volumes (20 atoms): 2 s on 4 vCPUs (Intel Xeon).", "Together these used 7.2 vCPU-hours."]}}